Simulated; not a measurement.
{"property": "adsorption energy", "adsorbate": "InMe3", "adsorbate_name": "trimethylindium", "adsorbate_formula": "C3H9In", "surface": "bare Pd(111)", "series": ["Adsorption of the compounds MMe3 on bare Pd(111), changing the central atom M", "Adsorption of InMe3 on the close-packed faces of bare metals, changing the metal"], "definition": "The energy of the slab with one adsorbate, less those of the relaxed clean slab and the free adsorbate, so that a negative one means binding. It has no zero-point, thermal or spin–orbit term.", "method": "Plane-wave PAW DFT, with a dipole correction and Gaussian smearing of 0.2 eV, extrapolated to none. r²SCAN+rVV10 relaxed the slabs at a cutoff of 570 eV with a shifted 2×2 mesh, and their energies are single points with a shifted 3×3 mesh. rev-vdW-DF2 and vdW-DF2 each relaxed the lowest structure and its references again, with no search of its own (so a looser form may be lower in it) and with the slab scaled to its own lattice, at 510 eV (570 for vdW-DF2). The free adsorbate is in a box, at Γ with 0.01 eV of smearing, relaxed from a conformer that the learned potential OrbMol chose. The DFT code's cutoffs are the middle of a smooth edge, and its single points have its search for lower electronic states. The slab's runs have no spin, though r²SCAN+rVV10 would lower the clean one's free energy at this smearing by 0.43 eV by making it magnetic, which is probably an artefact.", "slab": "The slab was cut from the bulk crystal, with 4 atomic layers. The lowest 2 are held at the bulk's places. Its cell has 64 Pd, and one adsorbate on one side, which is 0.95 per nm².", "search": "The learned potential PET-MAD with D3 and another learned potential proposed poses from 240 starts and 48 further moves. DFT took a few steps in 14 trials, and went on to relax 6. The search was for the whole molecule, and didn't look for its reactions, whose products may lie much lower. Starts were put in contact, so a barrier may lie between the gas and a structure here.", "known_errors": "Against 21 measured energies of atoms, CH₃, CO and NO on late transition metals, most at a higher coverage than ours, r²SCAN+rVV10 failed our check. It missed them by 0.55 eV on average (23% of their mean), always binding too strongly, and changes between like cases by 0.14 eV (38%). The other methods' errors in the energies were 20% in rev-vdW-DF2, 8% in vdW-DF2 and 8% in RPBE. For CO and NO alone r²SCAN+rVV10's error was 51%, and it put CO on another site on 4 of 5 metals where it is measured on top. None of those adsorbates had In. Against the RPA on its own structures, on Cu, Ru, Mo and TiN, r²SCAN+rVV10 bound molecules more strongly by 0.42 eV on average (44%, in 38 cases), and atoms and radicals by 0.45 eV (12%, in 17). rev-vdW-DF2 did so by 21% and 13%. In 70 random cases, two searches that were at least as thorough as this one differed by over 0.05 eV in five (by up to 1.2 eV, or about 50%), and in a sixth only one of them found a minimum with the molecule whole. So a lower structure is missed in a few per cent or more. In 25 cases, 1.3 to 2 times the area moved the energy by 0.02 eV on average (1%), and 0.19 at most. On ten metallic faces two more held layers moved CO's and O's energies by 0.06 eV on average (2%), and by 0.13 at most.", "outcome": "No start stayed whole when DFT relaxed it, even one that began with no bond to the surface, so there is no value for the whole adsorbate. The rest is for the lowest product of those starts or of the same at other sites, which needn't be the lowest that there is.", "energy_of_that_product_eV": {"r²SCAN+rVV10": -3.53, "rev-vdW-DF2": -3.12, "vdW-DF2": -2.47}, "agreement": "The 3 functionals agree on the sign. They span 1.06 eV, or 30% of r²SCAN+rVV10's value.", "in_r²SCAN+rVV10": {"geometry": {"about": "A bond here is a distance within 0.4 Å of the sum of two covalent radii, or 0.3 Å with H.", "binding": "It is split into CH3In (bonded to the surface's Pd) and 2 × CH3 (bonded to the surface's Pd). Within the adsorbate 2 In–C bonds opened.", "bonds_to_the_surface": {"adsorbate In (which had bonds to 3 C) to surface Pd": {"ang": [2.58, 2.63, 2.63], "bond_index_ICOBI": [0.47, 0.43, 0.42]}, "adsorbate C (which had bonds to 3 H and 1 In) to surface Pd": {"ang": [2.03, 2.04], "bond_index_ICOBI": [0.68, 0.68]}}, "height_of_its_lowest_In_over_the_outermost_Pd_ang": 2.03, "its_most_changed_bonds_free_and_adsorbed_ang": {"In–C": [[2.169, 2.148]]}, "largest_move_in_the_slab_but_for_H_ang": {"Pd": 0.19}, "shortest_distance_to_its_periodic_images_ang": 5.47}, "rVV10's_term_within_the_whole_eV": -0.63, "bader_charges_e": {"net_on_the_adsorbate's_atoms": 0.48, "at_its_closest_bonds_before_and_after": {"adsorbate In (which had bonds to 3 C)": [1.23, 0.95], "adsorbate C (which had bonds to 3 H and 1 In)": [-0.38, -0.11], "surface Pd": [-0.03, -0.18]}}, "dipole_of_the_free_adsorbate_debye": 0.01, "work_function_clean_and_covered_eV": [5.33, 4.48], "d_band_centre_of_the_clean_site_from_the_fermi_level_eV": {"Pd": -1.82}, "other_relaxed_structures": [{"binding": "It is split into CH3In (bonded to the surface's Pd) and 2 × CH3 (bonded to the surface's Pd). Within the adsorbate 2 In–C bonds opened.", "energy_from_the_same_zero_eV": -2.88}], "structure": {"about": "In Å, from the slab's nearest atom, with z along the outward normal.", "cell_ang": [[11.004, 0.0, 0.0], [-5.502, 9.529, 0.0], [0.0, 0.0, 28.0]], "adsorbate": ["In 4.22 -0.79 1.90", "C 1.27 -2.83 2.03", "H 0.27 -3.20 2.25", "H 1.44 -1.88 2.54", "H 2.02 -3.57 2.30", "C 4.09 -0.84 4.04", "H 5.02 -0.45 4.47", "H 3.94 -1.87 4.36", "H 3.25 -0.22 4.36", "C -0.24 0.29 2.00", "H -0.88 1.15 2.19", "H -0.69 -0.63 2.38", "H 0.76 0.45 2.40"], "nearest_atoms_of_the_slab": ["Pd 0.00 0.00 0.00", "Pd 1.39 -2.44 0.03", "Pd 5.56 0.00 -0.17", "Pd 4.15 -2.44 -0.14", "Pd 2.74 -0.01 -0.13", "Pd -1.36 2.37 -0.17", "Pd 2.78 -4.80 -0.16", "Pd 0.02 -4.80 -0.17", "Pd -1.35 -2.40 -0.16", "Pd -2.73 -0.02 -0.15", "Pd 1.40 2.36 -0.16", "Pd 6.91 -2.41 -0.13", "Pd 4.15 2.36 -0.13"]}}, "as_the_other_functionals_relaxed_it": {"rev-vdW-DF2": {"lattice_longer_by_percent": 0.6, "bond_from_its_In_to_Pd_ang": 2.6}, "vdW-DF2": {"lattice_longer_by_percent": 5.1, "bond_from_its_In_to_Pd_ang": 2.67}}, "orbital_levels_from_the_vacuum_eV": {"about": "An empty level within 1.2 eV of the vacuum is left out.", "r²SCAN+rVV10": {"free_adsorbate": {"highest_filled": -6.04, "lowest_empty": -1.29}}}, "runs_below": "They are those on the slab with its adsorbate, and any that ran out of memory. The references' had like inputs, and are left out with their warnings. The first steps were stopped after six on purpose, which the DFT code can call a failure.", "run_times": ["relaxations with a learned potential, and not DFT (77 atoms): 44 s on one shared H100.", "search for poses with the learned potential PET-MAD-S 1.6.0 and D3 (77 atoms): 808 s on 16 vCPUs (Intel Xeon).", "r²SCAN+rVV10 first steps from several poses in the DFT code, 5 runs (77 atoms): 198 to 1,272 s each on 8 vCPUs (AMD EPYC, Intel Xeon).", "r²SCAN+rVV10 relaxation, 6 runs (77 atoms): 69 to 865 s each on 8 vCPUs (AMD EPYC, Intel Xeon).", "r²SCAN+rVV10 single point, 2 runs (77 atoms): 375 to 649 s each on 8 vCPUs (AMD EPYC).", "rev-vdW-DF2 relaxation (77 atoms): 263 s on 8 vCPUs (AMD EPYC).", "rev-vdW-DF2 single point (77 atoms): 116 s on 8 vCPUs (AMD EPYC).", "vdW-DF2 relaxation (77 atoms): 299 s on 8 vCPUs (AMD EPYC).", "vdW-DF2 single point (77 atoms): 78 s on 16 vCPUs (Intel Xeon)."]}